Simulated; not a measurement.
{"formula": "Rb4CeAc3O8", "space_group": "R-3m", "property": "magnetic ground state among collinear orders", "method": {"name": "r²SCAN+U (U = 1 eV on Ce)", "program": "dft", "known_error": "On oxides and halides of Ce and uranium we have tested it on only two measured magnets, which are too few to give its error."}, "notes": ["The moments are spins alone, and a site's is that within a sphere whose radius is about 0.4 of its atom's shortest bond.", "The values with spin–orbit coupling rest on a further run, with no atom moved and the spins started along c. All the others leave it out. A small change in Ce's spin doesn't show that the coupling matters little.", "The electrons with a U may settle in several states, and this is the lowest that a search found in this cell. The moment on Ce is the spin alone, without the orbital moment, which opposes the spin and is usually larger.", "In our tests on UO₂, CeO₂ and CeF₃, the gap in r²SCAN+U was about 1 to 3 eV too narrow (against the measured gaps in Chen and Kaltsoyannis, J. Phys. Chem. C 126, 11426, 2022; Lukens et al., Chemical Science, 2023; and Itoh et al., Journal of Luminescence, 2009)."], "caution": "Some of these results are doubtful; see the notes after them.", "structure": {"cell": {"a": 7.656, "c": 19.705}, "sites": [["Rb", "3a", 0, 0, 0], ["Rb", "9e", 0.5, 0, 0], ["Ce", "3b", 0, 0, 0.5], ["Ac", "9d", 0.5, 0, 0.5], ["O", "6c", 0, 0, 0.2292], ["O", "18h", 0.162, 0.838, 0.5615]], "relaxed_in": "r²SCAN+U (U = 1 eV on Ce)", "starting_structure": "a calculated one from the Alexandria database"}, "values": {"magnetic_order": "ferromagnetic", "kind_of_order_is_decided_in_this_method": false, "net_moment_μB_per_formula_unit": 1.0, "magnetisation_T": 0.035, "site_moments_μB": {"Ce": 0.94}, "with_spin_orbit": {"sizes_of_spin_moments_μB": {"Ce": 0.93}, "net_spin_moment_μB_per_formula_unit": 0.99}, "without_it_on_the_same_k_points": {"sizes_of_spin_moments_μB": {"Ce": 0.94}, "net_spin_moment_μB_per_formula_unit": 1.0}, "list_of_orders": [{"order": "spins opposed in 2/3 of the Ce–Ce pairs at 7.66 Å and 2/3 at 7.92 Å", "energy_meV_per_magnetic_atom": -0.1}, {"order": "spins opposed in none of the Ce–Ce pairs at 7.66 Å and all at 7.92 Å", "energy_meV_per_magnetic_atom": 0.0}, {"order": "spins opposed in 2/3 of the Ce–Ce pairs at 7.66 Å and 1/3 at 7.92 Å", "energy_meV_per_magnetic_atom": 0.0}, {"order": "parallel spins", "energy_meV_per_magnetic_atom": 0}]}, "ground_state": {"method": "r²SCAN+U", "program": "dft", "energy_above_hull_meV_per_atom": 7}, "notes_on_the_results": {"notes": ["By their coarse meshes of k-points, the list's energies can be several meV off.", "The magnetic order is undecided, since the lowest states are too close to rank with confidence. One of them has opposed spins and no net moment, and the values are for another. The spins lie 7.7 Å or more apart and hardly couple, so they would be paramagnetic at all but the lowest temperatures.", "This is the lowest state found from five collinear starts. The list's distances and energies, per Ce, are from rougher runs with fewer k-points, on the structure relaxed from parallel spins. With the full k-points, and relaxed only where that promised a gain, the best other state lies within 0.1 meV per Ce of it. The list leaves out the state without moments, which lies at +882."]}}